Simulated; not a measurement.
{"formula": "C18H12N6O4Zn", "space_group": "C2", "property": "large polarons", "method": {"name": "r²SCAN+rVV10, by Fröhlich's model and Feynman's solution of it, from the band masses, the Born charges and the vibrations at Γ, with the response to a field in r²SCAN", "program": "dft", "known_error": "In our tests on six simple semiconductors and halides, the electrons' coupling lay within 20% of the value that follows from measurements in five (listed by Devreese, arXiv:cond-mat/0004497) and was half of it in CuCl (whose measured phonon we took from memory), and holes, edges of d or f bands and compounds of Pb, Bi or Po weren't tested."}, "notes": ["Masses are in electron masses, at the polar phonons' energy from each band edge, and α is the Fröhlich coupling. The model leaves out short-range forces, which can trap a carrier whatever its α.", "Here k is in the reciprocal vectors of the cell that is given.", "The remaining notes are on the crystal's structure and ground state.", "The gap in r²SCAN+rVV10 is typically 20 to 30% too narrow, by our tests."], "caution": "Some of these results are doubtful; see the notes after them.", "values": {"electron_frohlich_coupling": null, "electron_polaron_binding_meV": null, "electron_polaron_mass_m_e": null, "hole_frohlich_coupling": null, "hole_polaron_binding_meV": null, "hole_polaron_mass_m_e": null, "mean_longitudinal_polar_phonon_meV": null}, "structure": {"cell": {"a": 13.06, "b": 7.882, "c": 8.172, "beta": 94.35}, "sites": [["Zn", "2a", 0, -0.001, 0], ["C", "4c", 0.0907, 0.2446, 0.2424], ["C", "4c", 0.0887, 0.8967, 0.7168], ["C", "4c", 0.1166, 0.5906, 0.6458], ["C", "4c", 0.1183, 0.7614, 0.6012], ["C", "4c", 0.1314, 0.4655, 0.5309], ["C", "4c", 0.1404, 0.8066, 0.4428], ["C", "4c", 0.1469, 0.5144, 0.3709], ["C", "4c", 0.1545, 0.6835, 0.326], ["C", "4c", 0.1964, 0.3883, 0.1051], ["O", "4c", 0.0603, 0.8422, 0.8549], ["O", "4c", 0.0907, 0.0477, 0.6753], ["N", "4c", 0.1036, 0.1636, 0.1051], ["N", "4c", 0.148, 0.3874, 0.2479], ["N", "4c", 0.1714, 0.2539, 0.0174], ["H", "4c", 0.0385, 0.2057, 0.3318], ["H", "4c", 0.1013, 0.5569, 0.7701], ["H", "4c", 0.13, 0.3324, 0.5646], ["H", "4c", 0.1422, 0.9398, 0.4114], ["H", "4c", 0.1674, 0.7179, 0.2008], ["H", "4c", 0.2483, 0.4878, 0.0736]], "relaxed_in": "r²SCAN+rVV10", "starting_structure": "a measured one from the Crystallography Open Database"}, "ground_state": {"method": "r²SCAN+rVV10", "program": "dft", "energy_above_hull_meV_per_atom": 240, "magnetic_order": "none"}, "notes_on_the_results": {"notes": ["A polar vibration is so soft that the coupling depends on small errors in the forces. The lowest polar one lies at 15 cm⁻¹, and its kinetic energy is 45% O, 36% C and 11% N. Adding (2.5 meV)² to the square of each vibration's energy changes the coupling by more than our limit of 8%.", "ε∞ is 2.87 and ε₀ is too large to be sure of, and 1/ε∞ − 1/ε₀, as a mean over directions, is 0.185. The longitudinal polar modes that screen most lie between 2 and 88 meV. One mean stands for them only roughly. Of all this, only ε∞ counts as a value.", "Electrons, at the zone-boundary point k = (1, 0, −0.5): the conductivity mass is 6.0, and α uses ⟨√m⟩² = 7.3. Summed over the polar modes, α is 26.22, and with a mean phonon of 9 meV the length √(ħ/2mω) is 7.7 Å. The polaron is bound by 659 meV, and its mass is 170000. With the band's anisotropy, the coupling is taken to add to the polaron's mass as α = 35.04 would in a round band. By direction and band, the masses run from about 3.3 to 28 or more, so one mass stands for them only roughly. The polaron's binding and mass are unsure, since so strongly coupled a carrier may well trap itself and hop, which a large polaron's model doesn't describe. None of these numbers for the electrons counts as a value, since they rest on that soft vibration.", "Holes, at the zone-boundary point k = (1, 0, 0): the conductivity mass is 2.3, and α uses ⟨√m⟩² = 2.6. Summed over the polar modes, α is 15.72, and with a mean phonon of 9 meV the length √(ħ/2mω) is 12.8 Å. The polaron is bound by 254 meV, and its mass is 3500. By direction and band, the masses run from about 1.4 to 8.1 or more, so one mass stands for them only roughly. The polaron's binding and mass are unsure, since so strongly coupled a carrier may well trap itself and hop, which a large polaron's model doesn't describe. Another valley at a point near k = (0, 0.39, 0), 0.06 eV further from the gap, is left out. None of these numbers for the holes counts as a value, since they rest on that soft vibration.", "The lowest vibration at Γ, at 15 cm⁻¹, is too near zero to tell whether the crystal would distort.", "The remaining notes are on the crystal's structure and ground state.", "Its volume ends 5% smaller than in the measured structure from which it began. The calculation leaves out thermal and zero-point expansion."]}, "run_times": {"this_property": ["r²SCAN+rVV10 finite-difference Γ-point phonons with their ground state (41 atoms, 24 k-points): 20 min on 16 vCPUs (Intel Xeon).", "r²SCAN DFPT permittivity and Born charges with their ground state (41 atoms, 24 k-points, further k-points of its own for the field's response): 34 s on 16 vCPUs (Intel Xeon).", "r²SCAN+rVV10 single point with band energies, 5 runs (41 atoms, 24 k-points): from 7 s (bands at 15 k-points) to 62 s (bands at 105 k-points) on 16 vCPUs, summing to 2.3 min.", "Together these used 6.0 vCPU-hours."]}}